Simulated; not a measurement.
{"formula": "BaAgScTe3", "space_group": "P2_1/m", "property": "dielectric response", "method": {"name": "r²SCAN perturbation theory for the field, and r²SCAN+rVV10 finite displacements for the vibrations, at 0 K", "program": "dft", "known_error": "In our tests against measurements, in r²SCAN, electronic permittivities over 5, in transition metals' compounds, were typically 16% too high (12 crystals), and static ones under 20 in those compounds were 13% off (10, mostly measured at room temperature)."}, "notes": ["In our tests on crystals that have gaps under 1.5 eV and no Pb or Bi, the electronic permittivity was up to 40% off.", "The indices and the reflectance, at normal incidence, hold well below the gap and above the vibrations, and the polarisability is by Clausius and Mossotti's relation. A single permittivity is a mean over directions, and the single index and the reflectance follow from the mean electronic permittivity. The principal indices are listed lowest first, and the birefringence is their spread.", "Tensors have x along a and y in the plane of a and b, and a Born tensor is that of the atom at its site's listed position, with a row for each direction of the field. An element's sites are numbered in the structure's order.", "The listed frequencies are harmonic, at Γ and transverse, with each degenerate set given once. Stability away from Γ wasn't calculated.", "The values leave out spin–orbit coupling.", "The remaining notes are on the crystal's structure and ground state.", "r²SCAN+rVV10 puts Cu's and Ag's filled d levels too high, so such a compound's gap is typically 0.6 to 1.1 eV too narrow, and can close.", "With spin–orbit coupling a gap in r²SCAN+rVV10 is usually too narrow, so it needn't be nearer the real one than the gap without."], "caution": "Some of these results are doubtful; see the notes after them.", "structure": {"cell": {"a": 8.789, "b": 4.396, "c": 10.037, "beta": 106.37}, "sites": [["Ag", "2e", 0.0779, 0.25, 0.0875], ["Ba", "2e", 0.2126, 0.25, 0.7603], ["Sc", "2e", 0.6805, 0.25, 0.6571], ["Te", "2e", 0.104, 0.25, 0.3727], ["Te", "2e", 0.549, 0.25, 0.3536], ["Te", "2e", 0.735, 0.25, 0.9583]], "relaxed_in": "r²SCAN+rVV10", "starting_structure": "a calculated one from the Alexandria database"}, "values": {"static_permittivity": 16.6, "electronic_permittivity": 8.75, "ionic_permittivity": 7.85, "refractive_index": 2.96, "principal_refractive_indices": [2.743, 3.052, 3.065], "birefringence": 0.322, "reflectance_below_the_gap": 0.245, "electronic_polarisability_Å3_per_formula_unit": 32.0, "static_permittivity_tensor": [[15.1, 0, 2.0], [0, 18.5, 0], [2.0, 0, 16.2]], "electronic_permittivity_tensor": [[7.97, 0, 0.77], [0, 9.4, 0], [0.77, 0, 8.88]], "born_charges_e": [{"site": "Ag", "mean": 0.71, "tensor": [[0.69, 0, 0.09], [0, 0.86, 0], [0.32, 0, 0.58]]}, {"site": "Ba", "mean": 3.02, "tensor": [[3.34, 0, -0.59], [0, 2.68, 0], [-0.47, 0, 3.04]]}, {"site": "Sc", "mean": 3.69, "tensor": [[2.45, 0, 1.06], [0, 4.75, 0], [0.61, 0, 3.87]]}, {"site": "Te1", "mean": -2.49, "tensor": [[-2.37, 0, -0.15], [0, -3.12, 0], [-0.22, 0, -1.96]]}, {"site": "Te2", "mean": -2.58, "tensor": [[-2.46, 0, -0.14], [0, -3.14, 0], [-0.12, 0, -2.14]]}, {"site": "Te3", "mean": -2.35, "tensor": [[-1.64, 0, -0.27], [0, -2.03, 0], [-0.12, 0, -3.38]]}], "infrared_active_frequencies_cm-1": [33, 45, 64, 79, 89, 99, 99, 103, 112, 118, 124, 132, 155, 185, 225], "permittivity_that_each_adds": [0.47, 0.0, 0.06, 0.51, 0.15, 0.07, 1.44, 0.28, 0.6, 0.03, 0.21, 0.12, 2.54, 1.09, 0.25], "other_optical_frequencies_cm-1": [41, 50, 52, 65, 72, 85, 90, 91, 102, 104, 111, 115, 127, 128, 136, 153, 197, 213], "highest_polar_longitudinal_frequency_cm-1": 239}, "ground_state": {"method": "r²SCAN+rVV10", "program": "dft", "energy_above_hull_meV_per_atom": 0, "magnetic_order": "none"}, "notes_on_the_results": {"notes": ["The least direct gap is only 0.63 eV in r²SCAN+rVV10, whose gaps are usually too narrow, so the electronic permittivity and the figures that grow with it may be too large. In our tests r²SCAN's ε∞ was 7% above measurement in GaAs, but 29% in Cu₂O, whose band edge has d states.", "Of the 7.85 that the ions add to the mean permittivity, 2.54 comes from the vibration at 155 cm⁻¹ (kinetic energy 78% Sc and 20% Te), 1.44 from that at 99 cm⁻¹ (58% Ba and 35% Te) and 1.09 from that at 185 cm⁻¹ (83% Sc and 16% Te). The lowest vibration that adds 0.1 or more is at 33 cm⁻¹ (49% Te, 30% Ag and 19% Ba), and adds 0.47. The polar vibrations' mean frequency, weighted by what each adds and taken over inverse squares, is 91 cm⁻¹.", "The lowest optical vibration's kinetic energy is 49% Te, 30% Ag and 19% Ba, and the highest one's 88% Sc and 10% Te.", "The structure's symmetry forbids piezoelectricity."]}, "run_times": {"this_property": ["r²SCAN+rVV10 finite-difference Γ-point phonons with their ground state (12 atoms, 120 k-points): 3.9 min on 16 vCPUs (AMD EPYC).", "r²SCAN DFPT permittivity and Born charges with their ground state (12 atoms, 120 k-points, further k-points of its own for the field's response): 2.8 min on 16 vCPUs (AMD EPYC).", "Together these used 1.8 vCPU-hours."]}}